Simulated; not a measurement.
{"material": "amorphous Al₇₅Y₁₃.₃Ni₁₁.₇", "nominal_atomic_percent": {"Al": 75.0, "Ni": 11.7, "Y": 13.3}, "how_its_cells_were_made": "The learned potential PET-MAD-S 1.6 cooled 6 melts of about 99 atoms (starting temperature 1700 to 2100 K) at 19 to 23 K/ps, with its pressure corrected to DFT's, to 45% of their starting temperature, and then to 300 K in a few ps. VASP, in r²SCAN at one k-point, without spin, then relaxed each glass's atoms and volume at 0 K. So fast a quench leaves more disorder than a real glass has, and the composition may really crystallise or unmix.", "cell": "Number 3 of 6. One cell's values scatter about the glass's.", "atoms_in_the_cell": {"Al": 75, "Ni": 12, "Y": 13}, "structure": {"method": "A learned potential's quench, relaxed in r²SCAN by VASP.", "cubic_cell_side_angstrom": 12.052, "positions_angstrom": {"Al": [[12.03, 9.26, 2.64], [11.3, 2.98, 2.75], [3.66, 0.74, 0.98], [10.75, 11.73, 6.99], [10.09, 0.07, 11.87], [4.59, 10.45, 5.47], [4.39, 4.35, 2.16], [5.61, 1.99, 11.5], [1.13, 7.77, 0.51], [8.0, 0.92, 10.68], [9.62, 7.95, 9.72], [6.96, 4.71, 7.94], [5.72, 0.77, 5.31], [1.05, 11.41, 8.21], [0.96, 4.79, 0.88], [11.55, 6.08, 10.87], [3.97, 3.21, 4.57], [8.89, 5.8, 11.37], [7.93, 7.2, 7.58], [2.54, 6.36, 10.89], [2.21, 10.24, 11.92], [10.16, 7.4, 3.48], [11.54, 9.98, 0.05], [0.88, 5.9, 8.1], [3.38, 3.95, 11.84], [5.84, 8.95, 7.41], [2.15, 7.91, 3.55], [4.05, 8.83, 10.24], [5.07, 4.07, 9.83], [3.85, 8.46, 1.0], [11.88, 1.84, 8.99], [10.79, 2.44, 6.33], [4.39, 11.52, 8.0], [10.35, 7.81, 0.62], [7.65, 3.66, 10.46], [2.28, 2.66, 2.45], [9.29, 2.06, 8.7], [7.94, 11.21, 4.65], [3.01, 9.4, 7.68], [6.67, 7.97, 9.78], [2.7, 5.39, 5.89], [8.48, 10.15, 11.02], [10.35, 0.42, 4.31], [10.56, 10.59, 9.43], [3.03, 1.27, 6.41], [10.56, 5.34, 1.61], [1.41, 2.23, 0.04], [2.72, 10.44, 2.43], [8.27, 3.94, 1.38], [3.43, 0.61, 3.79], [4.08, 7.84, 5.52], [6.57, 3.19, 5.57], [1.08, 4.11, 10.07], [5.79, 11.0, 3.07], [4.75, 6.81, 2.98], [2.1, 5.16, 3.38], [0.61, 12.0, 10.78], [8.63, 9.78, 7.16], [0.85, 1.81, 4.59], [8.39, 0.97, 6.37], [6.35, 8.8, 1.61], [10.64, 7.61, 6.74], [9.24, 1.39, 2.0], [6.58, 11.68, 0.59], [5.6, 5.69, 5.78], [8.99, 3.06, 4.27], [4.26, 3.67, 7.23], [10.32, 9.74, 4.99], [6.67, 10.76, 9.23], [1.47, 7.75, 6.44], [8.08, 6.87, 1.85], [8.53, 5.51, 5.68], [6.67, 4.98, 3.41], [1.37, 3.45, 7.3], [4.64, 11.51, 10.77]], "Ni": [[2.94, 6.18, 1.31], [8.99, 5.34, 3.38], [8.04, 7.97, 11.79], [0.37, 6.71, 2.48], [8.68, 11.78, 8.53], [2.69, 10.74, 9.68], [6.05, 9.62, 11.43], [12.02, 8.08, 4.73], [8.63, 3.33, 6.72], [4.34, 9.09, 3.47], [6.62, 11.14, 6.78], [0.7, 1.22, 6.88]], "Y": [[7.15, 8.26, 4.63], [10.59, 3.05, 11.58], [5.63, 6.14, 11.96], [2.92, 1.7, 9.5], [9.06, 10.18, 2.06], [6.15, 1.96, 2.58], [11.6, 5.15, 5.06], [10.09, 4.98, 8.47], [4.14, 6.58, 8.3], [0.3, 0.22, 1.94], [1.31, 10.69, 5.17], [0.74, 8.56, 9.59], [6.25, 1.69, 8.35]]}}, "density": {"method": "The volume that VASP's r²SCAN gave after the learned potential's quench.", "known_error": "Against 31 measured amorphous metals it was 3% high on average, and its root-mean-square error in a change was 9%.", "g_per_cm3": 3.68}, "resistivity": {"method": "Calculated by the Kubo–Greenwood formula, in r²SCAN without spin, by our plane-wave PAW DFT code, at 500 eV on a shifted 3×3×3 mesh. The formula's delta function is broadened to a half-width of 0.1 eV at 1/e of its height. The conductivity is averaged over the axes. The structure is VASP's relaxed one, with no thermal motion, so the temperature enters only by the Fermi function. Spin–orbit coupling, localisation beyond the cell, and a real sample's impurities, voids and surfaces are left out.", "known_error": "It narrowly missed our bar on 93 measured amorphous metals with under 40% of Mn, Fe and Co. It was about 10% low on average, and the root-mean-square error of the logarithm was 26% (32% among films), against 53% for one constant. By a split made afterwards, the 71 that are based on transition metals give 21% against 28%, with 83% of clearly different pairs in the right order, where our bar is 85%. All ten that measure over 300 µΩ cm came out at 0.4 to 0.7 of that. Only one of the 93 held nitrogen, and none was a boride or phosphide of an early transition metal.", "cautions": ["Some of these results are doubtful; see the notes after them."], "at_300_k_microohm_cm": 129.0, "at_other_broadenings_microohm_cm": {"0.05 eV": 160.0, "0.2 eV": 128.0, "0.4 eV": 120.0}, "notes_on_the_results": {"cautions": ["Halving or doubling the broadening changes it by over a fifth, so it isn't converged.", "Among the checked alloys that were calculated at 100 to 200 µΩ cm, one constant did as well as this method (22%), so a small difference from another such alloy may not be real."]}}, "density_of_states": {"method": "Our sums over the same levels, in r²SCAN without spin, by our plane-wave PAW DFT code, each broadened by exp(−x²/s²) with s = 0.15 eV, and counting both spins.", "known_error": "It wasn't checked against measurements. A measured Sommerfeld coefficient is larger than the bare one, by the electrons' coupling to vibrations and spins.", "at_the_fermi_level_per_ev_and_atom": 0.37}, "run_times": ["r²SCAN ground state and Kubo–Greenwood sums in our DFT code (100 atoms): 88 s on 16 vCPUs (AMD EPYC)."]}